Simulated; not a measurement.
{"series": "The ions of RhMe(CO)ₙ, in the gas", "what_changes": "the number of CO ligands, n", "about": "These values are gathered from the members' own records, and the series may have further members that aren't given here. A pair of members is compared in the methods that have both. The methods disagree on it if two put it in opposite orders, each by more than any stated margin, and it's otherwise too close to tell if one is within that margin. Signs are counted likewise. A percentage is null where the mean size is within the margin. Agreement between methods doesn't show that they're right.", "quantities": [{"quantity": "the vertical ionisation energy, in eV", "methods_and_checks": ["Single points in PySCF, in a triple-zeta basis with diffuse functions (quadruple zeta for CCSD(T)), on ωB97X-D3(BJ) structures, with a shared spin–orbit shift and, unless the value is vertical, zero-point energy. A member may never have been made. The check that follows covers only the members that are marked as within it. On 24 measured vertical ionisation energies of transition metals' compounds (d⁰ and d¹⁰ halides and oxides, metallocenes and two carbonyls), ωB97M-V is off by a mean of 0.22 eV (2.3%), which passes the limit of 5% that was set beforehand, as do its trends."], "members": [{"member": "RhMe", "note": "In the reference determinant of CCSD(T), RhMe⁺ at the neutral's structure is a mixture of spins (⟨S²⟩ is 0.99, against 0.75 for a pure doublet), which makes CCSD(T) and B2GP-PLYP-D3(BJ) less sure. The singlet of RhMe lies too close to its triplet to be sure of its spin.", "ωB97M-V": 7.76, "PBE0-D3(BJ)": 7.99, "r²SCAN-D4": 8.08, "B2GP-PLYP-D3(BJ)": 8.1, "CCSD(T)": 7.94}, {"member": "RhMe(CO)", "ωB97M-V": 7.81, "PBE0-D3(BJ)": 7.84, "r²SCAN-D4": 7.91, "B2GP-PLYP-D3(BJ)": 8.07, "CCSD(T)": 7.99}, {"member": "RhMe(CO)2", "ωB97M-V": 8.35, "PBE0-D3(BJ)": 8.4, "r²SCAN-D4": 8.48, "B2GP-PLYP-D3(BJ)": 8.64, "CCSD(T)": 8.51}, {"member": "RhMe(CO)3", "ωB97M-V": 8.34, "PBE0-D3(BJ)": 8.4, "r²SCAN-D4": 8.5, "B2GP-PLYP-D3(BJ)": 8.65, "CCSD(T)": 8.49}, {"member": "RhMe(CO)4", "ωB97M-V": 8.67, "PBE0-D3(BJ)": 8.77, "r²SCAN-D4": 8.85, "B2GP-PLYP-D3(BJ)": 9.01}], "agreement": {"margin": 0.05, "all methods": {"on_each_member's_sign": {"agree": 5, "disagree": 0}, "on_each_pair's_order": {"agree": 8, "disagree": 0, "too_close_to_tell": 2}}, "PBE0-D3(BJ) against ωB97M-V": {"on_each_member's_sign": {"agree": 5, "disagree": 0}, "on_each_pair's_order": {"agree": 8, "disagree": 0, "too_close_to_tell": 2}, "mean_difference": 0.094, "mean_absolute_difference_as_percent_of_the_mean_size": 1.1, "mean_absolute_difference_in_changes_between_members_as_percent_of_their_mean_size": 19.1}, "r²SCAN-D4 against ωB97M-V": {"on_each_member's_sign": {"agree": 5, "disagree": 0}, "on_each_pair's_order": {"agree": 8, "disagree": 0, "too_close_to_tell": 2}, "mean_difference": 0.178, "mean_absolute_difference_as_percent_of_the_mean_size": 2.2, "mean_absolute_difference_in_changes_between_members_as_percent_of_their_mean_size": 20.8}, "B2GP-PLYP-D3(BJ) against ωB97M-V": {"on_each_member's_sign": {"agree": 5, "disagree": 0}, "on_each_pair's_order": {"agree": 8, "disagree": 0, "too_close_to_tell": 2}, "mean_difference": 0.308, "mean_absolute_difference_as_percent_of_the_mean_size": 3.8, "mean_absolute_difference_in_changes_between_members_as_percent_of_their_mean_size": 8.9}, "CCSD(T) against ωB97M-V": {"on_each_member's_sign": {"agree": 4, "disagree": 0}, "on_each_pair's_order": {"agree": 4, "disagree": 0, "too_close_to_tell": 2}, "mean_difference": 0.168, "mean_absolute_difference_as_percent_of_the_mean_size": 2.1, "mean_absolute_difference_in_changes_between_members_as_percent_of_their_mean_size": 4.8}}}, {"quantity": "the adiabatic ionisation energy, in eV", "methods_and_checks": ["Single points in PySCF, in a triple-zeta basis with diffuse functions (quadruple zeta for CCSD(T)), on ωB97X-D3(BJ) structures, with a shared spin–orbit shift and, unless the value is vertical, zero-point energy. A member may never have been made. Each ion has the lowest form that any start reached. Other isomers weren't searched for, and may lie lower. The check that follows covers only the members that are marked as within it. On 23 measured adiabatic ionisation energies of transition metals' compounds (small oxides, carbonyls, Cp compounds and three monofluorides), ωB97M-V is off by a mean of 0.22 eV (2.9%), which passes the limit of 5% that was set beforehand, as do its trends."], "members": [{"member": "RhMe", "note": "The singlet of RhMe lies too close to its triplet to be sure of its spin. In the reference determinant of CCSD(T), RhMe⁺ is a mixture of spins (⟨S²⟩ is 0.96, against 0.75 for a pure doublet), which makes CCSD(T) and B2GP-PLYP-D3(BJ) less sure.", "ωB97M-V": 7.68, "PBE0-D3(BJ)": 7.9, "r²SCAN-D4": 7.99, "B2GP-PLYP-D3(BJ)": 8.0, "CCSD(T)": 7.86}, {"member": "RhMe(CO)", "ωB97M-V": 7.66, "PBE0-D3(BJ)": 7.77, "r²SCAN-D4": 7.89, "B2GP-PLYP-D3(BJ)": 8.03, "CCSD(T)": 7.91}, {"member": "RhMe(CO)2", "ωB97M-V": 7.69, "PBE0-D3(BJ)": 7.88, "r²SCAN-D4": 8.08, "B2GP-PLYP-D3(BJ)": 8.05, "CCSD(T)": 7.87}, {"member": "RhMe(CO)3", "ωB97M-V": 8.05, "PBE0-D3(BJ)": 8.25, "r²SCAN-D4": 8.42, "B2GP-PLYP-D3(BJ)": 8.49, "CCSD(T)": 8.29}, {"member": "RhMe(CO)4", "ωB97M-V": 7.65, "PBE0-D3(BJ)": 7.84, "r²SCAN-D4": 8.02, "B2GP-PLYP-D3(BJ)": 8.11}], "agreement": {"margin": 0.05, "all methods": {"on_each_member's_sign": {"agree": 5, "disagree": 0}, "on_each_pair's_order": {"agree": 4, "disagree": 2, "too_close_to_tell": 4}}, "PBE0-D3(BJ) against ωB97M-V": {"on_each_member's_sign": {"agree": 5, "disagree": 0}, "on_each_pair's_order": {"agree": 4, "disagree": 0, "too_close_to_tell": 6}, "mean_difference": 0.182, "mean_absolute_difference_as_percent_of_the_mean_size": 2.3, "mean_absolute_difference_in_changes_between_members_as_percent_of_their_mean_size": 27.7}, "r²SCAN-D4 against ωB97M-V": {"on_each_member's_sign": {"agree": 5, "disagree": 0}, "on_each_pair's_order": {"agree": 4, "disagree": 0, "too_close_to_tell": 6}, "mean_difference": 0.334, "mean_absolute_difference_as_percent_of_the_mean_size": 4.3, "mean_absolute_difference_in_changes_between_members_as_percent_of_their_mean_size": 45.8}, "B2GP-PLYP-D3(BJ) against ωB97M-V": {"on_each_member's_sign": {"agree": 5, "disagree": 0}, "on_each_pair's_order": {"agree": 4, "disagree": 0, "too_close_to_tell": 6}, "mean_difference": 0.39, "mean_absolute_difference_as_percent_of_the_mean_size": 5.0, "mean_absolute_difference_in_changes_between_members_as_percent_of_their_mean_size": 43.4}, "CCSD(T) against ωB97M-V": {"on_each_member's_sign": {"agree": 4, "disagree": 0}, "on_each_pair's_order": {"agree": 3, "disagree": 0, "too_close_to_tell": 3}, "mean_difference": 0.212, "mean_absolute_difference_as_percent_of_the_mean_size": 2.7, "mean_absolute_difference_in_changes_between_members_as_percent_of_their_mean_size": 22.9}}}, {"quantity": "the adiabatic electron affinity, in eV", "methods_and_checks": ["Single points in PySCF, in a triple-zeta basis with diffuse functions (quadruple zeta for CCSD(T)), on ωB97X-D3(BJ) structures, with a shared spin–orbit shift and, unless the value is vertical, zero-point energy. A member may never have been made. Each ion has the lowest form that any start reached. Other isomers weren't searched for, and may lie lower. The check that follows covers only the members that are marked as within it. On 36 measured adiabatic electron affinities of transition metals' compounds (mostly oxides and carbonyls, with only two halides), ωB97M-V is off by a mean of 0.20 eV (9.8%), which passes the limit of 12% that was set beforehand, as do its trends."], "members": [{"member": "RhMe", "note": "The singlet of RhMe lies too close to its triplet to be sure of its spin. In the reference determinant of CCSD(T), RhMe⁻ is a mixture of spins (⟨S²⟩ is 1.18, against 0.75 for a pure doublet), which makes CCSD(T) and B2GP-PLYP-D3(BJ) less sure.", "ωB97M-V": 0.8, "PBE0-D3(BJ)": 0.79, "r²SCAN-D4": 0.93, "B2GP-PLYP-D3(BJ)": 0.67, "CCSD(T)": 0.97}, {"member": "RhMe(CO)", "ωB97M-V": 1.4, "PBE0-D3(BJ)": 1.32, "r²SCAN-D4": 1.29, "B2GP-PLYP-D3(BJ)": 1.44, "CCSD(T)": 1.44}, {"member": "RhMe(CO)2", "ωB97M-V": 1.22, "PBE0-D3(BJ)": 1.36, "r²SCAN-D4": 1.49, "B2GP-PLYP-D3(BJ)": 1.52, "CCSD(T)": 1.43}, {"member": "RhMe(CO)3", "ωB97M-V": 0.84, "PBE0-D3(BJ)": 1.1, "r²SCAN-D4": 1.27, "B2GP-PLYP-D3(BJ)": 1.0, "CCSD(T)": 0.93}, {"member": "RhMe(CO)4", "note": "In ωB97M-V the form found of RhMe(CO)4⁻ lies 0.05 eV above Rh(CO)4⁻ and CH3, so it's at best metastable, and a loose complex of those would be lower.", "ωB97M-V": 0.47, "PBE0-D3(BJ)": 0.72, "r²SCAN-D4": 0.92, "B2GP-PLYP-D3(BJ)": 0.56}], "agreement": {"margin": 0.05, "all methods": {"on_each_member's_sign": {"agree": 5, "disagree": 0}, "on_each_pair's_order": {"agree": 6, "disagree": 1, "too_close_to_tell": 3}}, "PBE0-D3(BJ) against ωB97M-V": {"on_each_member's_sign": {"agree": 5, "disagree": 0}, "on_each_pair's_order": {"agree": 8, "disagree": 0, "too_close_to_tell": 2}, "mean_difference": 0.112, "mean_absolute_difference_as_percent_of_the_mean_size": 15.6, "mean_absolute_difference_in_changes_between_members_as_percent_of_their_mean_size": 41.2}, "r²SCAN-D4 against ωB97M-V": {"on_each_member's_sign": {"agree": 5, "disagree": 0}, "on_each_pair's_order": {"agree": 6, "disagree": 1, "too_close_to_tell": 3}, "mean_difference": 0.234, "mean_absolute_difference_as_percent_of_the_mean_size": 29.4, "mean_absolute_difference_in_changes_between_members_as_percent_of_their_mean_size": 62.3}, "B2GP-PLYP-D3(BJ) against ωB97M-V": {"on_each_member's_sign": {"agree": 5, "disagree": 0}, "on_each_pair's_order": {"agree": 8, "disagree": 1, "too_close_to_tell": 1}, "mean_difference": 0.092, "mean_absolute_difference_as_percent_of_the_mean_size": 15.2, "mean_absolute_difference_in_changes_between_members_as_percent_of_their_mean_size": 43.0}, "CCSD(T) against ωB97M-V": {"on_each_member's_sign": {"agree": 4, "disagree": 0}, "on_each_pair's_order": {"agree": 4, "disagree": 0, "too_close_to_tell": 2}, "mean_difference": 0.128, "mean_absolute_difference_as_percent_of_the_mean_size": 12.0, "mean_absolute_difference_in_changes_between_members_as_percent_of_their_mean_size": 27.1}}}, {"quantity": "the peak of the total cross section for ionisation by electrons, in Å²", "methods_and_checks": ["The binary-encounter-Bethe (BEB) model, on PySCF's Hartree–Fock orbitals with its threshold moved to DFT's ionisation energy, or on G₀W₀'s levels from ωB97X-D3(BJ). Both have core potentials beyond Ne. On 1 measured peak cross section of a transition metal's compound, BEB on Hartree–Fock's levels is off by 0.30 Å² (2.0%), but that is too few to judge."], "members": [{"member": "RhMe", "note": "The singlet of RhMe lies too close to its triplet to be sure of its spin.", "BEB on Hartree–Fock's levels": 9.36, "BEB on G₀W₀'s levels": 11.3}, {"member": "RhMe(CO)", "BEB on Hartree–Fock's levels": 11.9, "BEB on G₀W₀'s levels": 14.0}, {"member": "RhMe(CO)2", "BEB on Hartree–Fock's levels": 13.7, "BEB on G₀W₀'s levels": 16.1}, {"member": "RhMe(CO)3", "BEB on Hartree–Fock's levels": 15.8, "BEB on G₀W₀'s levels": 18.7}, {"member": "RhMe(CO)4", "BEB on Hartree–Fock's levels": 18.1, "BEB on G₀W₀'s levels": 21.2}], "agreement": {"BEB on G₀W₀'s levels against BEB on Hartree–Fock's levels": {"on_each_member's_sign": {"agree": 5, "disagree": 0}, "on_each_pair's_order": {"agree": 10, "disagree": 0}, "mean_difference": 2.49, "mean_absolute_difference_as_percent_of_the_mean_size": 18.1, "mean_absolute_difference_in_changes_between_members_as_percent_of_their_mean_size": 14.6}}}, {"quantity": "the mean static electronic polarisability, in Å³", "methods_and_checks": ["ωB97M-V without its VV10 term, in PySCF, with all electrons in x2c-TZVPPall and diffuse functions. The polarisability is the electronic part alone, from the dipole in small static fields. The check that follows covers only the members that are marked as within it. On 16 measured polarisabilities (of hydrides, halides, three metallocenes and OsO4), ωB97M-V is off by a mean of 0.31 Å³ (3.6%), which passes the limit of 6% that was set beforehand, as do its trends."], "members": [{"member": "RhMe", "note": "The singlet of RhMe lies too close to its triplet to be sure of its spin.", "ωB97M-V": 8.3}, {"member": "RhMe(CO)", "ωB97M-V": 9.73}, {"member": "RhMe(CO)2", "ωB97M-V": 11.9}, {"member": "RhMe(CO)3", "ωB97M-V": 14.1}, {"member": "RhMe(CO)4", "ωB97M-V": 16.3}]}]}